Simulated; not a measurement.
{"formula": "Sr4Hf3TiO12", "space_group": "P-1", "property": "band gap under pressure", "method": {"name": "r²SCAN, from cells of slightly less and more volume with the shape and atoms relaxed, at 0 K", "program": "dft", "known_error": "In our tests of r²SCAN on nine mostly stiff crystals without moments, the gap's dE/d ln V was on average 1.0 eV from the measured one and its dE/dP 7 meV per GPa, though a soft crystal's error per GPa can be many times that."}, "notes": ["The slopes leave out spin–orbit coupling, which can change them.", "The remaining notes are on the crystal's structure and ground state.", "In a wide-gap oxide of Ti, V, Nb, Ta, Mo or W, the gap in r²SCAN is typically 0 to 15% below the measured edge of absorption, by our tests."], "values": {"gap_slope_with_pressure_meV_per_GPa": 22.7, "gap_slope_with_log_volume_eV": -3.86, "least_direct_gap_slope_with_log_volume_eV": null, "hydrostatic_bulk_modulus_GPa": 170}, "structure": {"cell": {"a": 5.714, "b": 5.716, "c": 8.1, "alpha": 90.03, "beta": 90.09, "gamma": 89.94}, "sites": [["Sr", "2i", 0.0183, 0.5019, 0.7429], ["Sr", "2i", 0.4837, 1.0018, 0.2575], ["Hf", "1a", 0, 0, 0], ["Hf", "1b", 0, 0, 0.5], ["Hf", "1e", 0.5, 0.5, 0], ["Ti", "1h", 0.5, 0.5, 0.5], ["O", "2i", 0.0123, 0.9411, 0.251], ["O", "2i", 0.2053, 0.2952, 0.0282], ["O", "2i", 0.2434, 0.2693, 0.4732], ["O", "2i", 0.2693, 0.7561, 0.529], ["O", "2i", 0.2952, 0.7946, 0.9691], ["O", "2i", 0.5064, 0.5541, 0.2579]], "relaxed_in": "r²SCAN", "starting_structure": "a calculated one from the Materials Project"}, "ground_state": {"method": "r²SCAN", "program": "dft", "energy_above_hull_meV_per_atom": 12, "band_gap_eV": 3.19, "band_gap_with_spin_orbit_eV": 3.18, "magnetic_order": "none"}, "notes_on_the_results": {"notes": ["With 2% less and more volume (steps of 0.02 in ln V), and the shape and atoms relaxed, the pressure changes by +3.55 and −3.26 GPa, which is a bulk modulus of 170 GPa. Each 1% of volume changes a by 0.36%, b by 0.32% and c by 0.33%, and the angles too.", "The r²SCAN gap changes by +76 meV when squeezed and by −78 meV when stretched, so dE/d ln V is −3.86 eV and dE/dP is 22.7 meV per GPa.", "The least direct gap is given no slope, since the cell folds the bands of a smaller one."]}, "run_times": {"this_property": ["r²SCAN relaxation in a fixed cell, 9 runs (20 atoms, 150 k-points): from 28 s (2 steps) to 93 s (5 steps) on 16 vCPUs, summing to 7.6 min.", "r²SCAN single point with band energies, 3 runs (20 atoms, 36 k-points): from 6 s (bands at 37 k-points) to 30 s (bands at 83 k-points) on 16 vCPUs, summing to 47 s.", "Together these used 2.2 vCPU-hours."]}}